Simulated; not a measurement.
{"formula": "Cs2W3O9(TeO3)", "space_group": "P6_3", "property": "the elastic constants, and the bulk, shear and Young's moduli, in a hybrid", "method": {"name": "small strains in a hybrid, starting from the crystal as relaxed in HSEsol", "program": "dft", "run_in": "HSEsol", "as_run": ["The DFT code strained the relaxed crystal in HSEsol. Its stresses are corrected for a coarse k-mesh by runs of r²SCAN."], "by_quantity": ["bulk modulus: HSEsol, Hill's mean"], "in_general": "The crystal is strained slightly along each independent direction, in the hybrid that relaxed it and its own magnetic order. Each cell's atoms are relaxed on a coarse k-mesh, and r²SCAN's change of stress on a fine one corrects for that, except in a magnetic or correlated insulator, or where a strain nearly closes r²SCAN's gap. The moduli are Hill's means at 0 K. The DFT code relaxes the crystal and each strained cell's atoms, and gives the stresses. Our own scripts combine them and fit the constants."}, "notes": ["The DFT code strained the relaxed crystal in HSEsol. Its stresses are corrected for a coarse k-mesh by runs of r²SCAN."], "caution": "Some of these results are doubtful; see the notes after them.", "values": {"bulk_modulus_in_GPa": 59, "shear_modulus_in_GPa": 30, "Young's_modulus_in_GPa": 77}, "structure": {"cell": {"a": 7.279, "c": 12.376}, "sites": [["Cs", "2b", "1/3", "2/3", 0], ["Cs", "2b", "1/3", "2/3", 0.3646], ["W", "6c", 0.1477, 0.338, 0.6661], ["Te", "2a", 0, 0, 0.4294], ["O", "6c", 0.0905, 0.5487, 0.6295], ["O", "6c", 0.1213, 0.2476, 0.1742], ["O", "6c", 0.1271, 0.8667, 0.5019], ["O", "6c", 0.1923, 0.3849, 0.8032]], "relaxed_in": "HSEsol", "starting_structure": "a measured one from the Crystallography Open Database"}, "notes_on_the_results": {"notes": ["Elastic constants in GPa (atoms relaxed under strains of about 1%, x along a and y in the plane of a and b): C₁₁ = 170, C₁₂ = 68.9, C₁₃ = 29.5, C₃₃ = 50.1, C₄₄ = 17.5.", "A polycrystal, by Hill's mean: bulk modulus 59.0 GPa, shear modulus 30.0 GPa, Young's modulus 76.9 GPa, Poisson's ratio 0.28. The crystal is so anisotropic that the mean is only a rough guide, since Reuss's and Voigt's bounds put the bulk modulus between 46.3 and 71.7 GPa and the shear modulus between 25.5 and 34.5 GPa.", "Held at the hybrid's lattice and not its own, and with its atoms relaxed, r²SCAN gives a bulk modulus of 68.2 GPa and a shear modulus of 35.6 GPa."]}, "run_times": {"this_calculation": ["r²SCAN relaxation in a fixed cell for the elastic constants, 5 runs (36 atoms, 48 k-points): from 31 s (7 steps) to 3.0 min (8 steps) on 16 vCPUs, summing to 7.2 min.", "HSEsol relaxation in a fixed cell for the elastic constants, 4 runs (36 atoms, 4 k-points): from 1.9 min (5 steps) to 15 min (10 steps) on 16 vCPUs, summing to 33 min.", "r²SCAN single point for the elastic constants, 6 runs (36 atoms): from 29 s (4 k-points) to 1.8 min (48 k-points) on 4 vCPUs (Intel Xeon), summing to 5.8 min.", "r²SCAN single point for the elastic constants, 2 runs (36 atoms, 48 k-points): 34 to 62 s each on 16 vCPUs (AMD EPYC).", "Together these used 11 vCPU-hours."]}}